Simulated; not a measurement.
{"formula": "Nb6Mo5Mn", "space_group": "Immm", "property": "relaxed structure and formation energy", "method": {"name": "r²SCAN", "program": "dft", "known_error": "On magnetic metals in our tests, it missed measured formation enthalpies by 0.08 eV per atom and volumes by 2% on average. Its competing phases and elements may have used any of our builds. Put on one zero, their energies agreed within 0.13 meV per atom in nine of ten, but about one magnetic run in fifty ended in another state."}, "notes": ["A learned potential took the relaxation's first steps, and DFT finished it. No distortion of lower symmetry was looked for, except any that an order of spins or orbitals brings, so the crystal may be unstable against one.", "The hull is built from a list of measured and predicted phases of these elements, in the same method. Most of those were relaxed by a learned potential and then loosely by DFT, which in a few left the potential's cell as it was.", "In our tests the cohesive energies of 22 transition metals missed by 0.4 eV per atom on average, and a compound carries its elements' errors in proportion.", "The states at the Fermi level are averaged over about 0.1 eV.", "A label such as Nb1 counts that element's sites, in the structure's order.", "The formation energy is relative to bcc Nb, bcc Mo and antiferromagnetic δ-Mn (lower in r²SCAN than its usual form).", "Our list of phases has no other structure of this formula, so none was compared.", "r²SCAN can give a metal moments that are too large, or that the real one lacks, and can choose the wrong order."], "structure": {"cell": {"a": 4.531, "b": 6.42, "c": 13.65}, "sites": [["Nb", "4g", 0, 0.2467, 0], ["Nb", "8l", 0, 0.2517, 0.3321], ["Mo", "2b", 0, 0.5, 0.5], ["Mo", "4i", 0, 0, 0.1672], ["Mo", "4j", 0.5, 0, 0.3372], ["Mn", "2c", 0.5, 0.5, 0]], "relaxed_in": "r²SCAN", "before_relaxation": {"source": "a calculated one from the Alexandria database", "space_group": "Immm", "cell": {"a": 4.551, "b": 6.42, "c": 13.614}, "sites": [["Nb", "4g", 0, 0.2539, 0], ["Nb", "8l", 0, 0.2481, 0.3354], ["Mo", "2b", 0, 0.5, 0.5], ["Mo", "4i", 0, 0, 0.1665], ["Mo", "4j", 0.5, 0, 0.3348], ["Mn", "2c", 0.5, 0.5, 0]]}}, "values": {"formation_energy_eV_per_atom": -0.091, "energy_above_hull_meV_per_atom": 26, "cohesive_energy_eV_per_atom": 5.92, "band_gap_eV": 0.0, "states_at_fermi_level_per_eV_per_atom": 0.63, "unenhanced_sommerfeld_coefficient_mJ_per_K2_per_mol_of_atoms": 1.48, "density_g_per_cm3": 9.14, "volume_Å3_per_atom": 16.54, "magnetic_order": "antiferromagnetic", "kind_of_order_is_decided_in_this_method": true, "net_moment_μB_per_formula_unit": 0.0, "dimensions_of_bonding": 3, "is_polar": false, "nearest_neighbours_Å": {"Nb–Mo": 2.75, "Nb–Mn": 2.79}, "neighbours": {"Nb1": "6 Mo (2 at 2.75, 2 at 2.76 and 2 at 2.78 Å), 2 Mn at 2.79 Å and 6 Nb (1 at 3.17, 4 at 3.22 and 1 at 3.25 Å)", "Nb2": "7 Mo at 2.77 to 2.81 Å, 1 Mn at 2.80 Å and 6 Nb (3 at 3.19, 2 at 3.22 and 1 at 3.23 Å)", "Mo1": "8 Nb (4 at 2.76 and 4 at 2.79 Å), 2 Mn at 3.21 Å and 4 Mo at 3.22 Å", "Mo2": "8 Nb (6 at 2.77 and 2 at 2.78 Å) and 6 Mo (2 at 3.21, 2 at 3.22 and 2 at 3.24 Å)", "Mo3": "8 Nb (2 at 2.75, 4 at 2.78 and 2 at 2.81 Å), 2 Mn at 3.17 Å and 4 Mo (2 at 3.21 and 2 at 3.24 Å)", "Mn": "8 Nb (4 at 2.79 and 4 at 2.80 Å) and 6 Mo (4 at 3.17 and 2 at 3.21 Å)"}, "lowest_mixture_of_other_formulas": [{"formula": "NbMo", "space_group": "Pm-3m", "share_of_atoms": 0.5, "formation_energy_eV_per_atom": -0.13, "structure_is_from": "OQMD"}, {"formula": "Nb5Mo4", "space_group": "P-3m1", "share_of_atoms": 0.375, "formation_energy_eV_per_atom": -0.125, "structure_is_by_analogy": true}, {"formula": "NbMn2", "space_group": "Ama2", "share_of_atoms": 0.125, "formation_energy_eV_per_atom": -0.037}], "energy_above_that_mixture_meV_per_atom": 26}, "run_times": {"relaxation_and_ground_state": ["The learned potential PET-OMat, first guess at the structure, which DFT may not use (12 atoms): 10 s on 4 vCPUs (AMD EPYC).", "r²SCAN single point, 2 runs (12 atoms): 14 s (48 k-points, spin-polarised) and 16 s (240 k-points, light settings) on 4 vCPUs (AMD EPYC).", "r²SCAN single point, 15 runs (spin-polarised): from 8 s (12 atoms, 240 k-points, light settings) to 34 s (24 atoms, 120 k-points, light settings) on 16 vCPUs, summing to 5.0 min.", "r²SCAN relaxation, 5 runs: from 13 s (12 atoms, 192 k-points, 6 steps) to 64 s (24 atoms, 216 k-points, spin-polarised, 5 steps) on 16 vCPUs (AMD EPYC), summing to 3.0 min.", "r²SCAN single point with band energies (24 atoms, 216 k-points, bands at 138 k-points, spin-polarised): 88 s on 16 vCPUs (AMD EPYC).", "Together these used 2.6 vCPU-hours."]}}